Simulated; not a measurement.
{"material": "amorphous SiO₂/largely crystalline HfO₂ with an oxide layer of 75% Ta and 25% Mo", "family": "dipole layers between amorphous silica and largely crystalline hafnia", "design": {"dopant": "Mo", "codopant": "Ta", "share": 75}, "added_cations_1e14_per_cm2": {"Mo": 1.81, "Ta": 5.44}, "method": "Learned potentials made this structure. NEP89 quenched the two films, and PET-MAD relaxed them, and then, with every mass set to 25 u, melted the middle of the stack at 5000 K, held it at 3200 K for 4.5 ps, cooled it to 1400 K in 9 ps and then to 100 K, and relaxed it. r²SCAN at 500 eV (PAW, Γ point, dipole correction) then relaxed it for up to 12 steps, towards 0.12 eV/Å. Atoms tagged 0 stayed where the potentials put them, and those tagged 2 moved as one body. The undoped stacks' and crystalline oxides' values were calculated beforehand in the DFT code, with the same PAW files. A threshold shift is the vacuum step of a blank, which is the same stack with a layer of HfO₂, less this stack's.", "check_against_measurements": "This method missed its check: for six elements, differences between mean shifts were 0.32 V off, where 0.25 was allowed and predicting no change gives 0.44. That supports a large change's direction, and not its size. The other quantities are unchecked. No measured shift was compared for Mo.", "limits": "There is no silicon channel, gate metal or fixed charge, and the layer was put at the interface by hand. The potentials have no explicit long-range electrostatics. PET-MAD's energies favour large dipoles more than r²SCAN's do, so it probably exaggerates differences between layers. The slab's free faces can set its gap. The melt's height is fixed by an assumed volume for each oxide, which the added thickness mostly repeats.", "note": "This is one small glass. Its step scatters from glass to glass by 0.6 to 1.2 V, depending on the layer, so only the mean of many is a prediction. A state's shares are as the DFT code divides it among the atoms, and another division would give other shares.", "zero_of_the_shifts": "The blank only adds HfO₂ to HfO₂, which should shift nothing, yet its vacuum step lies 0.26 ± 0.05 V from that of the stack with no layer, for an unknown cause. So the zero of these shifts is unsure by about that much, and those from the blank were mostly more negative than the measured ones.", "threshold_shift_of_all_cells_V": {"mean": -0.332, "standard_error": 0.071, "cells": 123, "mean_from_the_stack_with_no_layer": -0.061}, "r2SCAN": {"vacuum_step_hafnia_less_silica_eV": -1.149, "slab_gap_eV": 2.574, "highest_filled_state_shares": {"Si": 0.0, "O": 0.95, "Hf": 0.04, "Ta": 0.0, "Mo": 0.0}, "lowest_empty_state_shares": {"Si": 0.01, "O": 0.37, "Hf": 0.01, "Ta": 0.04, "Mo": 0.57}, "threshold_shift_V": -0.247, "largest_force_left_eV_per_angstrom": 0.112, "dopants": {"Mo": {"effective_coordination_number": 4.32, "oxygen_bond_angstrom": 1.8, "share_of_its_oxygens_on_Si": 0.11, "share_of_its_oxygens_on_Hf": 0.56}, "Ta": {"effective_coordination_number": 4.89, "oxygen_bond_angstrom": 1.933, "share_of_its_oxygens_on_Si": 0.37, "share_of_its_oxygens_on_Hf": 0.33}}, "Si_O_Si_bridges": 42, "oxygens_on_one_Si": 12, "O_O_bonds": 0}, "structure_from_the_learned_potentials": {"cell_angstrom": [10.5, 10.5, 30.0], "elements": "Si O O Si O O O O O O O O O O Si O O O O Si O Si O Si O O O Si O O Si O Si Si O O O O O Si O O Si Si Si Si Si O O O O O O Si Si O O O Si Si Si Si O O O O O O Si Si O O O O Hf O O Hf Hf O O Hf O O O O O Hf Hf O O Hf Hf O O Hf O O O O O Hf O O O Hf Hf Hf O O Hf O O O Hf O O O O O O O O Hf O Hf Hf Hf Hf O O O O O O O O Hf Hf Hf Hf O O O O O O O O O Ta O O O Ta O Mo O O O O Ta O O O O O O Ta O Ta Ta Mo", "tags": "10011111001101001000000010101101100110010001010000011001001111001111100122122122222111111222112121112121222112121222112211221121211122121222111111111111111111111111111111111", "positions_angstrom": [[5.964, 5.338, 9.934], [6.033, 1.217, 6.37], [3.886, 8.082, 8.686], [1.739, 3.593, 13.03], [1.034, 1.259, 11.477], [1.198, 8.876, 12.387], [9.766, 0.437, 10.095], [6.736, 3.939, 10.478], [4.447, 2.524, 8.096], [1.002, 2.716, 5.333], [2.836, 2.41, 12.857], [2.218, 4.049, 16.566], [8.086, 0.843, 8.056], [1.479, 8.027, 9.831], [3.244, 1.565, 8.626], [6.092, 9.52, 7.902], [1.152, 3.852, 11.515], [9.304, 9.105, 8.105], [6.905, 5.936, 6.098], [1.547, 9.244, 5.937], [5.449, 5.414, 8.349], [9.769, 4.477, 8.566], [0.288, 3.91, 7.465], [2.596, 6.413, 6.06], [6.606, 0.127, 12.498], [10.462, 9.365, 5.658], [7.628, 9.709, 10.156], [6.982, 0.121, 7.072], [9.575, 7.88, 11.032], [4.74, 5.609, 10.987], [2.14, 1.703, 5.948], [9.153, 4.944, 11.442], [2.717, 9.001, 13.039], [4.805, 9.402, 8.873], [7.857, 9.764, 6.004], [9.0, 3.325, 9.351], [0.99, 6.375, 11.783], [8.753, 5.523, 7.875], [1.642, 5.239, 5.462], [2.618, 1.276, 11.703], [5.622, 3.816, 6.197], [9.032, 7.354, 6.041], [8.516, 5.862, 6.311], [7.088, 10.274, 14.045], [4.952, 2.414, 6.546], [9.96, 1.148, 11.523], [9.152, 8.893, 6.469], [4.192, 6.049, 6.04], [2.104, 0.169, 5.396], [2.278, 7.878, 5.355], [9.487, 4.816, 5.45], [3.131, 1.777, 10.233], [9.705, 0.693, 13.049], [5.515, 5.344, 6.713], [2.284, 7.912, 8.437], [5.149, 9.523, 10.448], [2.138, 6.531, 7.615], [2.01, 1.713, 7.584], [8.716, 10.246, 9.107], [0.695, 7.88, 11.236], [0.312, 5.123, 11.092], [8.292, 3.636, 10.768], [3.814, 0.082, 8.464], [1.738, 9.137, 7.54], [0.256, 5.325, 9.518], [8.82, 2.408, 11.686], [7.181, 6.387, 10.244], [3.221, 10.392, 12.29], [6.51, 9.567, 11.294], [0.465, 4.179, 5.875], [3.65, 2.209, 5.598], [5.251, 4.286, 13.328], [7.224, 10.204, 24.601], [1.977, 3.193, 24.618], [7.56, 9.818, 18.534], [1.977, 10.198, 24.606], [4.42, 6.69, 24.667], [2.274, 8.623, 20.309], [5.849, 3.193, 23.127], [9.664, 3.197, 24.664], [7.224, 3.2, 24.594], [0.604, 10.198, 23.134], [9.666, 6.7, 24.658], [6.701, 5.728, 18.708], [9.894, 3.554, 17.162], [6.285, 0.867, 19.242], [9.461, 1.533, 19.535], [5.705, 7.877, 15.891], [10.319, 5.052, 20.388], [1.976, 6.7, 24.617], [4.42, 3.188, 24.662], [0.606, 3.199, 23.143], [8.105, 6.741, 17.662], [5.754, 6.606, 20.983], [9.989, 4.948, 22.849], [2.39, 8.619, 16.653], [2.013, 8.446, 22.654], [0.403, 9.945, 21.004], [4.361, 9.035, 19.747], [0.661, 3.204, 21.036], [7.261, 8.447, 22.649], [4.218, 0.384, 18.852], [9.987, 8.449, 22.843], [0.475, 7.016, 20.973], [2.016, 4.95, 22.661], [8.519, 8.448, 24.231], [3.268, 1.44, 24.24], [7.66, 1.788, 20.554], [0.312, 8.779, 15.579], [7.262, 4.956, 22.645], [0.958, 1.338, 20.315], [4.42, 10.19, 24.665], [8.013, 10.048, 20.546], [9.666, 10.198, 24.657], [8.516, 1.448, 24.228], [7.26, 1.449, 22.643], [1.148, 1.448, 18.293], [3.075, 6.888, 20.019], [9.988, 1.451, 22.844], [4.733, 1.441, 22.843], [3.634, 10.177, 17.188], [1.604, 8.859, 18.515], [4.738, 4.944, 22.852], [3.268, 8.44, 24.24], [6.836, 6.099, 16.044], [4.83, 7.08, 19.207], [8.516, 4.948, 24.231], [9.194, 8.311, 20.836], [5.85, 10.194, 23.132], [6.177, 3.176, 20.969], [4.111, 7.551, 17.014], [6.329, 8.269, 18.017], [2.013, 1.453, 22.655], [4.736, 8.442, 22.849], [2.756, 0.428, 20.198], [7.226, 6.699, 24.61], [5.176, 3.932, 15.98], [0.607, 6.699, 23.14], [5.855, 6.694, 23.137], [3.272, 4.941, 24.245], [7.034, 5.039, 20.547], [4.194, 5.144, 18.353], [7.966, 8.34, 16.293], [7.315, 5.806, 13.162], [5.049, 6.564, 14.376], [8.607, 3.734, 20.38], [10.2, 1.377, 15.674], [8.922, 8.315, 18.84], [2.793, 8.985, 14.637], [8.443, 0.585, 17.374], [9.281, 2.12, 14.275], [8.367, 9.236, 14.046], [1.592, 6.688, 16.801], [9.617, 5.727, 18.564], [9.963, 1.758, 17.57], [9.511, 7.06, 13.502], [9.38, 7.973, 15.042], [8.564, 6.415, 20.866], [1.298, 4.824, 18.993], [2.6, 4.94, 13.414], [8.046, 3.664, 14.623], [6.532, 4.792, 14.611], [7.616, 1.184, 14.606], [6.774, 8.178, 12.1], [9.556, 6.382, 16.149], [0.391, 3.259, 13.866], [4.041, 2.4, 18.162], [5.906, 9.568, 14.888], [0.629, 5.231, 17.322], [3.507, 7.651, 12.499], [4.151, 5.862, 12.835], [8.11, 6.899, 11.869], [3.885, 3.88, 17.226]]}, "structure_after_r2SCAN": {"cell_angstrom": [10.5, 10.5, 30.0], "elements": "Si O O Si O O O O O O O O O O Si O O O O Si O Si O Si O O O Si O O Si O Si Si O O O O O Si O O Si Si Si Si Si O O O O O O Si Si O O O Si Si Si Si O O O O O O Si Si O O O O Hf O O Hf Hf O O Hf O O O O O Hf Hf O O Hf Hf O O Hf O O O O O Hf O O O Hf Hf Hf O O Hf O O O Hf O O O O O O O O Hf O Hf Hf Hf Hf O O O O O O O O Hf Hf Hf Hf O O O O O O O O O Ta O O O Ta O Mo O O O O Ta O O O O O O Ta O Ta Ta Mo", "tags": "10011111001101001000000010101101100110010001010000011001001111001111100122122122222111111222112121112121222112121222112211221121211122121222111111111111111111111111111111111", "positions_angstrom": [[5.934, 5.344, 9.926], [6.033, 1.217, 6.37], [3.886, 8.082, 8.686], [1.672, 3.592, 13.04], [0.998, 1.288, 11.492], [1.127, 8.909, 12.33], [9.773, 0.434, 10.086], [6.703, 3.939, 10.45], [4.447, 2.524, 8.096], [1.002, 2.716, 5.333], [2.789, 2.429, 12.855], [2.044, 4.008, 16.464], [8.086, 0.843, 8.056], [1.464, 8.012, 9.818], [3.244, 1.565, 8.626], [6.092, 9.52, 7.902], [1.093, 3.855, 11.522], [9.304, 9.105, 8.105], [6.905, 5.936, 6.098], [1.547, 9.244, 5.937], [5.449, 5.414, 8.349], [9.769, 4.477, 8.566], [0.288, 3.91, 7.465], [2.596, 6.413, 6.06], [6.548, 0.162, 12.482], [10.462, 9.365, 5.658], [7.618, 9.744, 10.159], [6.982, 0.121, 7.072], [9.526, 7.882, 10.976], [4.679, 5.616, 10.928], [2.14, 1.703, 5.948], [9.103, 4.95, 11.419], [2.647, 9.006, 12.98], [4.805, 9.402, 8.873], [7.857, 9.764, 6.004], [8.982, 3.328, 9.332], [0.933, 6.388, 11.779], [8.753, 5.523, 7.875], [1.642, 5.239, 5.462], [2.583, 1.296, 11.7], [5.622, 3.816, 6.197], [9.032, 7.354, 6.041], [8.516, 5.862, 6.311], [7.008, 10.278, 14.027], [4.952, 2.414, 6.546], [9.925, 1.164, 11.511], [9.152, 8.893, 6.469], [4.192, 6.049, 6.04], [2.104, 0.169, 5.396], [2.278, 7.878, 5.355], [9.487, 4.816, 5.45], [3.097, 1.79, 10.226], [9.636, 0.699, 13.027], [5.515, 5.344, 6.713], [2.284, 7.912, 8.437], [5.134, 9.551, 10.44], [2.138, 6.531, 7.615], [2.01, 1.713, 7.584], [8.716, 10.247, 9.106], [0.64, 7.883, 11.201], [0.264, 5.128, 11.096], [8.257, 3.643, 10.74], [3.814, 0.082, 8.464], [1.738, 9.137, 7.54], [0.248, 5.321, 9.52], [8.776, 2.407, 11.646], [7.141, 6.398, 10.222], [3.174, 10.405, 12.272], [6.49, 9.596, 11.285], [0.465, 4.179, 5.875], [3.65, 2.209, 5.598], [5.168, 4.291, 13.215], [7.018, 10.196, 24.503], [1.771, 3.185, 24.52], [7.384, 9.804, 18.441], [1.771, 10.19, 24.508], [4.214, 6.682, 24.569], [2.095, 8.626, 20.217], [5.643, 3.186, 23.029], [9.458, 3.189, 24.566], [7.018, 3.193, 24.496], [0.398, 10.191, 23.037], [9.46, 6.692, 24.56], [6.53, 5.709, 18.616], [9.712, 3.523, 17.038], [6.11, 0.852, 19.135], [9.297, 1.527, 19.468], [5.566, 7.867, 15.811], [10.135, 5.037, 20.301], [1.77, 6.692, 24.519], [4.214, 3.18, 24.564], [0.4, 3.192, 23.046], [7.939, 6.717, 17.591], [5.56, 6.586, 20.885], [9.783, 4.94, 22.751], [2.235, 8.606, 16.581], [1.807, 8.438, 22.557], [0.217, 9.926, 20.906], [4.195, 9.031, 19.631], [0.467, 3.201, 20.95], [7.055, 8.44, 22.552], [4.025, 0.394, 18.765], [9.781, 8.442, 22.745], [0.285, 7.015, 20.874], [1.81, 4.943, 22.564], [8.313, 8.441, 24.134], [3.062, 1.433, 24.142], [7.463, 1.775, 20.455], [0.192, 8.777, 15.55], [7.056, 4.948, 22.548], [0.781, 1.33, 20.256], [4.214, 10.183, 24.567], [7.833, 10.044, 20.455], [9.46, 10.191, 24.56], [8.31, 1.44, 24.131], [7.054, 1.441, 22.545], [0.999, 1.468, 18.247], [2.904, 6.887, 19.936], [9.782, 1.444, 22.747], [4.527, 1.434, 22.745], [3.438, 10.19, 17.109], [1.418, 8.846, 18.431], [4.532, 4.937, 22.754], [3.062, 8.432, 24.142], [6.687, 6.072, 15.978], [4.645, 7.071, 19.116], [8.31, 4.94, 24.134], [9.006, 8.3, 20.744], [5.644, 10.186, 23.034], [5.989, 3.157, 20.874], [3.96, 7.554, 16.915], [6.177, 8.24, 17.916], [1.806, 1.445, 22.557], [4.53, 8.434, 22.751], [2.578, 0.41, 20.124], [7.02, 6.692, 24.513], [5.014, 3.909, 15.857], [0.401, 6.691, 23.042], [5.649, 6.687, 23.039], [3.066, 4.934, 24.147], [6.848, 5.025, 20.452], [4.012, 5.154, 18.203], [7.82, 8.31, 16.192], [7.24, 5.833, 13.134], [4.936, 6.562, 14.29], [8.422, 3.73, 20.277], [10.14, 1.307, 15.637], [8.737, 8.298, 18.753], [2.699, 8.958, 14.575], [8.318, 0.541, 17.295], [9.209, 2.1, 14.272], [8.288, 9.25, 13.99], [1.438, 6.658, 16.742], [9.448, 5.695, 18.469], [9.816, 1.743, 17.514], [9.449, 7.078, 13.443], [9.268, 7.964, 14.994], [8.372, 6.407, 20.774], [1.123, 4.788, 18.915], [2.517, 4.949, 13.415], [7.926, 3.651, 14.537], [6.417, 4.768, 14.541], [7.547, 1.172, 14.618], [6.727, 8.196, 12.07], [9.417, 6.371, 16.07], [0.325, 3.25, 13.869], [3.894, 2.397, 18.068], [5.802, 9.571, 14.83], [0.471, 5.198, 17.242], [3.425, 7.668, 12.412], [4.05, 5.867, 12.762], [8.059, 6.914, 11.853], [3.722, 3.86, 17.107]]}, "run_times": ["melt and quench of 2 cells with the learned potential PET-MAD, 64 runs (173 atoms): 2,261 to 5,002 s each on 4 vCPUs (AMD EPYC, Intel Xeon).", "r²SCAN relaxation, 128 runs (173 atoms): 143 to 1,154 s each on 16 vCPUs (AMD EPYC, Intel Xeon).", "HSE06 single point, 4 runs (173 atoms): 465 to 1,065 s each on 16 vCPUs (AMD EPYC, Intel Xeon)."]}